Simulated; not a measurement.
{"formula": "CsHg2Br4", "space_group": "P1", "property": "Bader charges", "method": {"name": "r²SCAN+rVV10, with Bader's analysis of the density", "program": "our DFT code", "known_error": "In our tests on over 100 crystals, our DFT code's and VASP's mean charges of an element differed by 0.01 e in the median, and by about 0.3 e at most, in perchlorates, where our DFT code's match a calculation with all the electrons."}, "notes": ["Sites are numbered by element in the order of the structure's list, and are given only where an element's atoms differ by 0.05 e or more.", "A Bader charge is not an oxidation state: in a salt it's usually smaller, and in an alloy it also counts how the atoms share the space.", "Our own script averages the atoms' charges, and gives any maximum of the density on a bond between two like atoms of a non-metal or metalloid to those atoms.", "The values leave out spin–orbit coupling.", "The remaining notes are on the crystal's structure and ground state.", "The gap of a halide in r²SCAN+rVV10 is typically 25 to 35% too narrow, by our tests."], "caution": "The crystal's structure or ground state is in some doubt; see the notes after the results.", "values": {"mean_charges_e": {"Cs": 0.87, "Hg": 0.55, "Br": -0.49}, "charges_of_unlike_sites_e": {"Hg1": 0.73, "Hg2": 0.44, "Hg3": 0.69, "Hg4": 0.35, "Br1": -0.56, "Br2": -0.42, "Br3": -0.46, "Br4": -0.62, "Br5": -0.54, "Br6": -0.48, "Br7": -0.39, "Br8": -0.49}, "mean_basin_volumes_Å3": {"Cs": 40.7, "Hg": 26.7, "Br": 38.1}}, "structure": {"cell": {"a": 7.955, "b": 7.756, "c": 9.705, "alpha": 80.38, "beta": 106, "gamma": 116.54}, "sites": [["Cs", "1a", 0, 0, 0], ["Cs", "1a", 0.2002, 0.7077, 0.6281], ["Hg", "1a", 0.5202, 0.4156, 0.5148], ["Hg", "1a", 0.5763, 0.2486, 0.8918], ["Hg", "1a", 0.5796, 0.8979, 0.2879], ["Hg", "1a", 0.6763, 0.4279, 0.1236], ["Br", "1a", 0.2385, 0.1935, 0.6913], ["Br", "1a", 0.2627, 0.6181, 0.2916], ["Br", "1a", 0.3786, 0.1623, 0.3282], ["Br", "1a", 0.4888, 0.8528, 0.9746], ["Br", "1a", 0.7807, 0.2559, 0.7086], ["Br", "1a", 0.6819, 0.7271, 0.6457], ["Br", "1a", 0.8907, 0.1891, 0.3211], ["Br", "1a", 0.8269, 0.6807, 0.3155]], "relaxed_in": "r²SCAN+rVV10", "starting_structure": "a calculated one from the Alexandria database"}, "ground_state": {"method": "r²SCAN+rVV10", "program": "our DFT code", "energy_above_hull_meV_per_atom": 54, "magnetic_order": "none"}, "notes_on_the_results": {"notes": ["The basins leave out 4% of the cell, where the density is under 0.001 electrons per bohr³.", "The remaining notes are on the crystal's structure and ground state.", "The crystal's relaxation moved far from the starting structure."]}, "run_times": {"this_property": ["Our DFT code, r²SCAN+rVV10 single point with Bader charges (14 atoms, 80 k-points): 23 s on 16 vCPUs (AMD EPYC)."]}}